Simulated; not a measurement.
{"formula": "YO", "space_group": "R-3m", "property": "plasma frequency and Fermi velocity", "method": {"name": "r²SCAN", "program": "The DFT code and BoltzTraP2 26.3.1", "known_error": "In our tests on 28 metals, its plasma frequencies missed the measured ones by 13% in the median and were mostly too high, most of all in the magnets Fe and FeSn, at 1.7 and 2.6 times the measured."}, "notes": ["BoltzTraP2 interpolated the bands from 6228 irreducible k-points. The sums over the Fermi surface are at 300 K, without spin–orbit coupling. The plasma frequency is Drude's, unscreened. All electrons are taken to have one mean free path λ, which isn't calculated. Correlations that make electrons heavier are left out."], "caution": "The crystal's structure or ground state is in some doubt; see the notes after the results.", "structure": {"cell": {"a": 3.596, "c": 19.363}, "sites": [["Y", "3a", 0, 0, 0], ["Y", "3b", 0, 0, 0.5], ["O", "6c", 0, 0, 0.1131]], "relaxed_in": "r²SCAN", "starting_structure": "a calculated one from the Alexandria database"}, "values": {"plasma_frequency_eV": 2.07, "rms_fermi_velocity_1e5_m_per_s": 4.16, "resistivity_times_mean_free_path_1e-16_ohm_m2": 51.5, "lowest_plasma_frequency_eV": 0.73, "highest_plasma_frequency_eV": 2.48, "resistivity_times_mean_free_path_along_best_axis_1e-16_ohm_m2": 36.4, "resistivity_times_mean_free_path_along_worst_axis_1e-16_ohm_m2": 305}, "ground_state": {"method": "r²SCAN", "program": "dft", "energy_above_hull_meV_per_atom": 88, "magnetic_order": "none"}, "notes_on_the_results": {"notes": ["The plasma frequency is 2.48 eV in the ab plane and 0.73 along c, with a root mean square of 2.07. On their own k-mesh, these sums have 0.17 states per eV and atom at the Fermi level.", "The resistivity times λ is 36.4 × 10⁻¹⁶ Ω m² in the ab plane and 305 along c, with a harmonic mean of 51.5.", "The remaining notes are on the crystal's structure and ground state.", "The ground state's bands, in r²SCAN, touch or overlap only slightly, and that functional can close a real gap."]}, "run_times": {"this_property": ["r²SCAN single point with band energies, 6 runs (4 atoms, 722 k-points): from 7 s (bands at 132 k-points) to 12 s (bands at 320 k-points) on 4 vCPUs (AMD EPYC), summing to 52 s.", "r²SCAN single point with band energies, 4 runs (4 atoms, 722 k-points): from 8 s (bands at 826 k-points) to 14 s (bands at 3,114 k-points) on 16 vCPUs (AMD EPYC), summing to 44 s.", "BoltzTraP2, band interpolation and Boltzmann transport, 4 runs (4 atoms, 2 bands): from 3 s (132 irreducible k-points) to 27 s (2,128 irreducible k-points) on 4 vCPUs (AMD EPYC), summing to 39 s.", "BoltzTraP2, band interpolation and Boltzmann transport (4 atoms, 2 bands, 6,228 irreducible k-points): 2.1 min on 32 vCPUs (AMD EPYC).", "Together these used 84 vCPU-minutes."]}}